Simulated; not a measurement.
{"title": "A matched pair for the selective deposition of SiGe or Ge: Ge₂H₆, with no inhibitor, on H-terminated Si(110) and on SiO₂", "precursor": "Ge₂H₆ [digermane]", "series": ["Selective deposition: Ge₂H₆ [digermane], with no inhibitor, on two surfaces. The first is each member in turn, and the second is amorphous SiO₂ with 4.1 OH per nm²", "Selective deposition: each precursor, with no inhibitor, on two surfaces. The first is Si(110), with one H on each top Si atom, and the second is amorphous SiO₂ with 4.1 OH per nm²"], "method": "Plane-wave PAW DFT, on periodic slabs. Learned potentials quenched any glass and proposed the poses and paths, and r²SCAN+rVV10 refined the lowest, so it gives the structures, bond lengths and charges. The other functionals' energies are single points on those structures, with hybrids only where the slab has a gap. A lower pose or path may exist, and only a few sorts of first reaction were searched.", "known_errors": "Such calculations failed our test of whether they predict a measured selectivity. A kinetic rule, which we fixed beforehand, turned their energies into a call of growth on one surface, on the other, or with no selectivity. It was right for 22 of 50 published cases (44%), where always saying “no selectivity” is right for 25. Of the 25 selective cases it got 6 and had 3 backwards, and it called 9 of the other 25 selective. Where all the functionals agreed it was right for 19 of 38. On 24 further cases it got 11, as does that same guess. This tests the slabs, the energies and that rule together, and says nothing of any one energy's accuracy. The simpler comparisons of rates that are given here weren't tested themselves, and neither they nor the methods' agreement should be read as a forecast of whether or where a film grows. Each surface is one small, ideal patch, which is taken to stay as it is. A rate is that of the most reactive site that was found, however scarce, so a face with few such sites can seem as reactive as one with many. Steps, grain boundaries, dirt, later reactions, the precursor's decomposition in the gas and the growth of nuclei are left out, so a ratio of first steps' rates isn't a film's selectivity. This method's transition states missed our check against measurements: r²SCAN+rVV10 put 18 of 19, mostly of small molecules on silicon and metals, lower against the gas than experiments do, and was off by 0.38 eV on average (76% of their mean size, or 3.7 decades in a rate at 250 °C), and rev-vdW-DF2 by 0.30 eV (59%). A second check judged r²SCAN+rVV10's mean errors by pass marks that we fixed beforehand. Its measurements are mostly of small molecules, and its desorptions mostly of weakly bound ones, near 200 K. The 55 free-energy barriers to desorption from metals were 22% off, mostly too high, which passes, but is no better than guessing one value for all (rev-vdW-DF2 was 30% off, mostly too low, and misses). Without Au and Ag r²SCAN+rVV10's error is 32%, which would miss. The 31 on bare oxides and graphite were 18% off, which passes (rev-vdW-DF2 was 29% off, and misses). The 20 prefactors of desorption were 1.5 decades off, mostly too high, which only just passes, but is no better than guessing one value for all. The 16 free-energy barriers to a first reaction on metals were 26% off, mostly too low, which misses (rev-vdW-DF2 was 26% off, mostly too low, and misses). The 14 free-energy barriers to a layer's decomposition on metals were 51% off, mostly too high, which misses, and is no better than guessing one value for all (rev-vdW-DF2 was 50% off, and misses). The worst was four times too high, in a perfect layer that left its fragments no free site, and 3 more layers gave no value. The 10 chances that a precursor reacts at a collision were 4.2 decades off, too high in 8, which misses, and is no better than guessing one value for all (rev-vdW-DF2 was 4.0 decades off, too high in 8, and misses). About half of those references are our estimates from the dose that saturates a face, whereas the calculation is for its best site. The 12 chances that H₂ or CH₄ reacts at a collision with a metal were 1.6 decades off, too high in 12, which passes (rev-vdW-DF2 was 1.0 decades off, too high in 10, and passes). The 43 full layers' densities were 27% off, which misses. On metals the outcome was right for 42 of 43 molecules that react on heating, and 18 of 27 that leave whole, which misses. Another 5 of its slowest cases hadn't ended. No rate was checked for a precursor of Mo, Ru or Hf, on a native oxide, or for any precursor on a layer. The SiO₂ slab isn't in its lowest form. The values here count from the slab as it was prepared, unless they say otherwise.", "definitions": "Energies are electronic ones, in eV, with no zero-point term. A binding energy, a top and a reaction energy count from the surface and the molecule apart, and are negative where they lie lower. A reaction's top is its highest saddle, or what stands in for one, and its products may lie higher still. Its barrier is that top above the whole molecule's bound state, as it's given. No barrier was searched between that state and the gas or a path's start, so the desorption barrier is taken as the binding's size. A reaction's values are those of the site where its path was followed, and its product may lie lower at another. A table of the fastest reaction's rates takes each method's own fastest at each temperature. A star marks what is bound to the surface, and ·H a molecule or ligand that has taken up a hydrogen.", "rates": {"about": "Rates are by transition-state theory, from each named method's energies on r²SCAN+rVV10's structures, with a value for each temperature. The spread is the range of the methods' logarithms. rev-vdW-DF2 and optB88-vdW are close kin, so their agreement shows little. Gases are ideal, with their translation, rigid rotation, symmetry number and spin. Calculated vibrations are r²SCAN+rVV10's harmonic ones, of the whole molecule and of the surface's light atoms that it engages. A small imaginary one counts as real, and any under 50 cm⁻¹ is raised to that. Estimated vibrations come from a rule of ours, which turns a gas's rigid motions into soft vibrations and is fitted to calculated ones, so their prefactors are only typical ones. On 919 calculated states, most of them outside that fit, it misses the free energy's thermal part by 12% on average (about 13-fold in a rate at 280 °C), and by far more with bulky ligands, so it's shifted to match a like calculated state where there is one. Every site is taken to cover 0.2 nm², to match the calculated one, to ignore its neighbours and to trap each molecule that strikes it while it's empty. Desorption follows from that by detailed balance. “At once” marks a constant over kT/h, about 10¹³ s⁻¹, where this theory fails and no spread is given. A reaction's rate is how fast an unreacted site is converted for good, if that were its only reaction. A product can fall back until its by-product leaves, or until a further step uses it up, which is assumed to take a second. Only the time that a site spends unreacted is counted, so a rate can exceed that step's. The rate includes the wait for a molecule, so it can't exceed the collisions, and methods that all reach that limit may still differ on the barrier. Tunnelling, other conformers and a weakly bound molecule's free gliding are left out, so the spread isn't the whole error. These are single steps on an ideal face, and not rates of growth.", "celsius": [400, 500, 600], "pressures_Pa": {"precursor": 10}}, "surfaces": {"H-terminated Si(110)": {"is": "Si(110), with one H on each top Si atom", "slab's_band_edges_from_the_vacuum_eV": {"r²SCAN+rVV10": {"highest_filled": -5.3, "lowest_empty": -3.23}, "HSE06-D3(BJ)": {"highest_filled": -5.52, "lowest_empty": -3.02}}}, "SiO₂": {"is": "amorphous SiO₂ with 4.1 OH per nm²", "note": "This is one patch of 1.5 nm² of one glass, whose sites differ from each other and from other patches'. It has strained small rings, and hollows about 5 Å deep.", "slab's_band_edges_from_the_vacuum_eV": {"r²SCAN+rVV10": {"highest_filled": -8.15, "lowest_empty": -1.93}, "HSE06-D3(BJ)": {"highest_filled": -9.09, "lowest_empty": -1.75}}}}, "precursor_on_the_clean_surfaces": {"H-terminated Si(110)": {"cell": "1.25 nm², 84 atoms before the gas, 2×2 k-points and 510 eV", "whole_molecule": {"held_by": "no bond or hydrogen bond, going by distances", "shortest_distances_Å": {"its Ge to the face's H": 2.97}, "binding_energy_eV": {"r²SCAN+rVV10": -0.24, "rev-vdW-DF2": -0.25, "optB88-vdW": -0.35, "HSE06-D3(BJ)": -0.37, "ωB97M-V": -0.32, "spread": "0.13 eV (54%)"}, "vibrations": "calculated", "desorption": {"log10_rate_constant_per_second": {"r²SCAN+rVV10": ["at once", "at once", "at once"], "rev-vdW-DF2": ["at once", "at once", "at once"], "optB88-vdW": ["at once", "at once", "at once"], "HSE06-D3(BJ)": ["at once", "at once", "at once"], "ωB97M-V": ["at once", "at once", "at once"]}}}, "fastest_reaction_by_r²SCAN+rVV10_at_500_C": {"equation": "Si–H* + Ge₂H₆ → Si–GeH₃* + GeH₄", "doubts": ["Some of these results are doubtful; see the notes after them."], "sort": "exchange of its GeH₃ with the face's Si–H", "lengths_at_its_top_Å": {"Si–H, parting": 1.97, "Ge–Ge, parting": 2.79, "H–Ge, forming": 1.68, "Ge–Si, forming": 3.23}, "barrier_eV": {"r²SCAN+rVV10": 2.51, "rev-vdW-DF2": 2.31, "optB88-vdW": 2.36, "HSE06-D3(BJ)": 2.51, "ωB97M-V": 2.89, "spread": "0.58 eV (23%)"}, "top_eV": {"r²SCAN+rVV10": 2.27, "rev-vdW-DF2": 2.06, "optB88-vdW": 2.01, "HSE06-D3(BJ)": 2.14, "ωB97M-V": 2.57, "spread": "0.56 eV (25%)"}, "reaction_energy_with_the_by_product_in_the_gas_eV": {"r²SCAN+rVV10": -0.06, "rev-vdW-DF2": -0.07, "optB88-vdW": -0.08, "HSE06-D3(BJ)": -0.18, "ωB97M-V": -0.08, "spread": "0.12 eV"}, "vibrations": "calculated and estimated", "log10_prefactor_per_second_at_500_C": 12.2, "notes_on_the_results": {"doubts": ["Another proposed path, which might be lower, came to nothing in DFT.", "Its path stops while the new Ge–Si bond is still long, and the product that is given is the finished one. No barrier between the two was searched for, so the rate is an upper limit."]}}, "log10_rate_of_the_fastest_reaction_per_site_per_second": {"r²SCAN+rVV10": [-16.0, -13.7, -12.0], "rev-vdW-DF2": [-14.4, -12.4, -10.8], "optB88-vdW": [-14.0, -12.0, -10.5], "HSE06-D3(BJ)": [-15.0, -12.9, -11.2], "ωB97M-V": [-17.4, -15.7, -13.8], "spread": [3.4, 3.7, 3.3]}, "other_reactions": [{"equation": "Ge₂H₆ → GeH₂(GeH₃)* + H*, opening one of the face's Si–Si bonds", "doubts": ["Some of these results are doubtful; see the notes after them."], "r²SCAN+rVV10": {"top_eV": 2.13, "reaction_energy_eV": 0.64}, "notes_on_the_results": {"doubts": ["At 500 °C its product mostly falls back.", "A stretch of its way has no located saddle, and a higher one may lie there."]}}, {"equation": "Si–H* + Ge₂H₆ → Si–GeH₂(GeH₃)* + H₂", "doubts": ["Some of these results are doubtful; see the notes after them."], "r²SCAN+rVV10": {"top_eV": 2.32, "reaction_energy_with_the_by_product_in_the_gas_eV": -0.29}, "notes_on_the_results": {"doubts": ["Another proposed path, which might be lower, came to nothing in DFT.", "A path with a saddle 0.10 eV lower was passed over, for its poorer product or its other stages."]}}]}, "SiO₂": {"cell": "1.45 nm², 101 atoms before the gas, 1×1 k-points and 540 eV", "whole_molecule": {"held_by": "1 dihydrogen bond between its H and the face's H", "shortest_distances_Å": {"its H to the face's H": 1.8}, "bader_charge_of_the_bound_molecule_e": 0.05, "binding_energy_eV": {"r²SCAN+rVV10": -0.53, "rev-vdW-DF2": -0.52, "optB88-vdW": -0.73, "HSE06-D3(BJ)": -0.71, "ωB97M-V": -0.58, "spread": "0.21 eV (40%)"}, "vibrations": "calculated", "desorption": {"log10_prefactor_per_second_at_500_C": 15.3, "log10_rate_constant_per_second": {"r²SCAN+rVV10": [12.5, 12.9, 13.2], "rev-vdW-DF2": [12.6, 12.9, 13.2], "optB88-vdW": [11.1, 11.6, 12.0], "HSE06-D3(BJ)": [11.2, 11.8, 12.2], "ωB97M-V": [12.2, 12.6, 12.9], "spread": [1.5, 1.3, 1.2]}}}, "fastest_reaction_by_r²SCAN+rVV10_at_500_C": {"equation": "O–H* + Ge₂H₆ → O–GeH₂(GeH₃)* + H₂", "sort": "exchange of its H with the face's O–H", "lengths_at_its_top_Å": {"O–H, parting": 1.7, "Ge–H, parting": 2.03, "H–H, forming": 0.8, "Ge–O, forming": 2.88}, "barrier_eV": {"r²SCAN+rVV10": 1.74, "rev-vdW-DF2": 1.64, "optB88-vdW": 1.67, "HSE06-D3(BJ)": 1.9, "ωB97M-V": 1.83, "spread": "0.26 eV (15%)"}, "top_eV": {"r²SCAN+rVV10": 1.21, "rev-vdW-DF2": 1.11, "optB88-vdW": 0.94, "HSE06-D3(BJ)": 1.19, "ωB97M-V": 1.24, "spread": "0.30 eV (25%)"}, "reaction_energy_with_the_by_product_in_the_gas_eV": {"r²SCAN+rVV10": -0.38, "rev-vdW-DF2": -0.4, "optB88-vdW": -0.57, "HSE06-D3(BJ)": -0.41, "ωB97M-V": -0.39, "spread": "0.19 eV (50%)"}, "desorption_barrier_of_the_by_product_eV": {"r²SCAN+rVV10": 0.01, "rev-vdW-DF2": 0.01, "optB88-vdW": 0.03, "HSE06-D3(BJ)": 0.04, "ωB97M-V": 0.02, "spread": "0.03 eV"}, "vibrations": "calculated", "log10_prefactor_per_second_at_500_C": 11.7}, "log10_rate_of_the_fastest_reaction_per_site_per_second": {"r²SCAN+rVV10": [-9.2, -8.0, -7.0], "rev-vdW-DF2": [-8.5, -7.4, -6.5], "optB88-vdW": [-7.2, -6.2, -5.5], "HSE06-D3(BJ)": [-9.1, -7.9, -7.0], "ωB97M-V": [-9.5, -8.2, -7.2], "spread": [2.3, 2.0, 1.7]}, "other_reactions": [{"equation": "O–H* + Ge₂H₆ → O–GeH₃* + GeH₄", "r²SCAN+rVV10": {"top_eV": 1.57, "reaction_energy_with_the_by_product_in_the_gas_eV": -0.1}}]}}, "comparison": {"about": "These are calculated steps on ideal slabs, and no forecast of whether or where a film grows, even where the methods agree. A rule that we built on such steps called 22 of 50 published cases of selective deposition rightly (44%), where always saying “no selectivity” gets 25. What follows comes from the same states as the rates above. The precursor's uptake is how often an empty site gains it for at least a second. Where the bound molecule stays that long, every collision is assumed to count, less any that a calculated saddle before that state turns back. Otherwise it's the collisions times the chance of its likeliest reaction that leaves its central atom there. It has a range where a product can fall back or carry that atom off, or where the whole molecule, if it ignored its neighbours, would fill most sites but leaves within a second, as the further step that uses that state up takes a second or no time. Where r²SCAN+rVV10 has a by-product leave within that second, its calculated exit is the further step, and gives no range.", "log10_of_the_precursor's_uptake_on_H-terminated Si(110)_over_that_on_SiO₂": {"r²SCAN+rVV10": [-6.8, -5.8, -5.0], "rev-vdW-DF2": [-5.9, -5.0, -4.3], "optB88-vdW": [-6.8, -5.8, -5.0], "HSE06-D3(BJ)": ["-5.8 to -4.8", -5.0, -4.3], "ωB97M-V": [-7.9, -7.5, -6.5], "spread": [3.1, 2.5, 2.2]}, "at_500_C": "By r²SCAN+rVV10, on H-terminated Si(110) the precursor is taken up by reacting (Si–H* + Ge₂H₆ → Si–GeH₃* + GeH₄), at under 10^-10 s⁻¹. On H-terminated Si(110) part of that reaction's way has no calculated top, so the rate may be too high. On H-terminated Si(110) that reaction may have an easier way than the one that is given, so the rate may be too low. On H-terminated Si(110) every H is taken to stay, but some may leave as H₂ at this temperature, and the uptake at the freed atoms, which is left out, could be far faster and so overturn any lead of the other face's. On SiO₂ the precursor is taken up by reacting (O–H* + Ge₂H₆ → O–GeH₂(GeH₃)* + H₂), at about 10^-8 s⁻¹. Its calculated uptake is at least tenfold faster on SiO₂ by all 5 methods. It's under 10^-4 s⁻¹ on both by all 5 methods."}}